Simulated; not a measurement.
{"formula": "Co2NiPd6", "space_group": "C2/m", "property": "plasma frequency and Fermi velocity", "method": {"name": "r²SCAN", "program": "The DFT code and BoltzTraP2 26.3.1", "known_error": "In our tests on 28 metals, its plasma frequencies missed the measured ones by 13% in the median and were mostly too high, most of all in the magnets Fe and FeSn, at 1.7 and 2.6 times the measured."}, "notes": ["BoltzTraP2 interpolated the bands from 1171 irreducible k-points. The sums over the Fermi surface are at 300 K, without spin–orbit coupling. The plasma frequency is Drude's, unscreened. All electrons are taken to have one mean free path λ, which isn't calculated. Correlations that make electrons heavier are left out.", "These are the figures of the magnetic order that is given, and can change much with that order.", "The remaining notes are on the crystal's structure and ground state.", "r²SCAN puts the magnetic metals Cr, Fe and Co too low in energy beside many of their compounds, so one that has been made can seem unstable, most of all where that element is among its competing phases.", "r²SCAN can give a metal moments that are too large, or that the real one lacks, and can choose the wrong order."], "caution": "The crystal's structure or ground state is in some doubt; see the notes after the results.", "structure": {"cell": {"a": 10.87, "b": 3.882, "c": 6.156, "beta": 106.83}, "sites": [["Co", "4i", 0.4433, 0, 0.6538], ["Ni", "2a", 0, 0, 0], ["Pd", "4i", 0.1045, 0, 0.675], ["Pd", "4i", 0.2147, 0, 0.3314], ["Pd", "4i", 0.3453, 0, 0.9973]], "relaxed_in": "r²SCAN", "starting_structure": "a calculated one from the Alexandria database"}, "values": {"plasma_frequency_eV": 5.25, "rms_fermi_velocity_1e5_m_per_s": 4.42, "resistivity_times_mean_free_path_1e-16_ohm_m2": 10.6, "lowest_plasma_frequency_eV": 5.06, "highest_plasma_frequency_eV": 5.48, "resistivity_times_mean_free_path_along_best_axis_1e-16_ohm_m2": 10.0, "resistivity_times_mean_free_path_along_worst_axis_1e-16_ohm_m2": 11.4, "spin_polarisation_of_current_percent": 48}, "ground_state": {"method": "r²SCAN", "program": "dft", "energy_above_hull_meV_per_atom": 16, "magnetic_order": "ferromagnetic"}, "notes_on_the_results": {"notes": ["The plasma frequency is 5.48 eV at 5° from a, 5.21 along b and 5.06 at 5° from the normal to the ab plane, with a root mean square of 5.25.", "The resistivity times λ is 10.0 × 10⁻¹⁶ Ω m² at 8° from the normal to the bc plane, 10.4 along b and 11.4 at 8° from c, with a harmonic mean of 10.6.", "The mean plasma frequency is 4.52 eV for the majority spin and 2.68 eV for the minority spin, which add in squares. In these sums the two spins have 0.12 and 0.63 states per eV and atom, with root-mean-square velocities of 9.39 and 2.46 × 10⁵ m/s. With one relaxation time, the current's spin polarisation is 48%, in favour of the majority spin.", "The remaining notes are on the crystal's structure and ground state.", "The crystal lies 16 meV per atom above another structure of this formula, one built by analogy with a form of Fe₂NiPd₆, in space group Fmmm."]}, "run_times": {"this_property": ["r²SCAN single point with band energies, 8 runs (9 atoms, 800 k-points, spin-polarised): from 27 s (bands at 168 k-points) to 67 s (bands at 320 k-points) on 16 vCPUs, summing to 6.3 min.", "BoltzTraP2, band interpolation and Boltzmann transport, 3 runs (9 atoms, 15 bands): from 51 s (1,171 irreducible k-points) to 56 s (168 irreducible k-points) on 4 vCPUs (AMD EPYC), summing to 2.7 min.", "Together these used 1.9 vCPU-hours."]}}